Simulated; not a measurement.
{"formula": "CaCo2O4", "space_group": "Pnma", "property": "point defect", "of": {"defect": "C on O's site", "site": ["O", "4c", 0.3026, 0.25, 0.8453]}, "method": {"name": "r²SCAN supercell at one k-point, searched from several starting structures in PBEsol, corrected for its size, and set against HSE06's band edges", "program": "VASP 6.6.1, with our DFT code for the band edges and the permittivity, and pydefect 0.10.1 for the correction", "known_error": "Twenty-four acceptors' levels were 0.26 eV from measured ones on average, and mostly too deep; formation energies were 0.5 eV off for Schottky and Frenkel pairs, nearly all in halides, and a like calculation of neutral oxygen vacancies was 0.8 eV off."}, "notes": ["O₂ is taken as no richer than at 1000 K and 1 bar, and all else is at 0 K.", "Only the nearest neighbours are listed, so longer bonds may be left out. The host's Co may turn high-spin beside a defect, which wasn't sought, so lower states may have been missed. HSE06 may make the gap of a non-magnetic compound of Co far too wide, as it does pyrite's by over 1 eV, so levels may lie nearer one edge or both than is given. The edges' error also passes into the formation energies of charged states, and of those with a shallow or localised carrier.", "The remaining notes are on the crystal's structure and ground state.", "A real form can lie above another if it is made at high pressure or temperature. DFT can also misrank two forms, as r²SCAN puts rutile above anatase, and hcp Co above bcc.", "The gap in r²SCAN is typically 20 to 30% too narrow, by our tests."], "values": {"host_band_gap_eV": 3.56, "stable_charges": [0, -1], "further_charges_may_be_stable": true, "transition_levels": [{"charges": "0/-1", "above_valence_band_eV": 2.63, "below_conduction_band_eV": 0.93}], "formation_energy_with_fermi_level_at_valence_band_top_eV": {"0": 5.93, "-1": 8.56}, "formation_energy_with_fermi_level_in_mid_gap_eV": 5.93, "growth_for_these_energies": {"favours_the_defect": "most", "chemical_potentials_from_elements_at_0_K_eV": {"C": -2.41, "O": -1.66}, "in_equilibrium_with": ["solid CaO from the Materials Project", "solid Co₃O₄ from the Materials Project", "solid CaCO₃ from the Materials Project"]}, "unpaired_electrons": {"0": 0, "-1": 1}, "capture_of_a_carrier": {"charge_before": -1, "captures": "hole", "zero_phonon_line_eV": 2.63, "relaxation_energy_eV": 0.43, "mean_phonon_energy_meV": 64, "huang_rhys_factor": 6.8, "classical_barrier_to_nonradiative_capture_eV": 2.82, "emission_peak_if_radiative_eV": 2.2, "emission_width_at_300_K_eV": 0.42}}, "structure": {"cell": {"a": 8.763, "b": 2.899, "c": 10.244}, "sites": [["Ca", "4c", 0.2385, 0.25, 0.1638], ["Co", "4c", 0.056, 0.25, 0.3883], ["Co", "4c", 0.0844, 0.25, 0.9024], ["O", "4c", 0.0804, 0.25, 0.5719], ["O", "4c", 0.3026, 0.25, 0.8453], ["O", "4c", 0.3862, 0.25, 0.5235], ["O", "4c", 0.4681, 0.25, 0.288]], "relaxed_in": "r²SCAN", "starting_structure": "a calculated one from the Materials Project"}, "ground_state": {"method": "r²SCAN", "program": "our DFT code", "energy_above_hull_meV_per_atom": 34, "magnetic_order": "none"}, "notes_on_the_results": {"notes": ["Charges from 0 to −2 were calculated, in a supercell of 112 atoms whose images lie 10.5 Å apart. There, at one mean-value k-point, away from Γ, VASP relaxed ten defect structures with PBEsol, and then, with r²SCAN, the best at each charge that the defect held. A relaxation stops, often at its first step in the second functional, once it is predicted to gain under 4 meV more in the first or 8 meV in the second, and that gain is counted. One that runs out of steps may have up to 50 meV left. The size correction (after Kumagai and Oba) uses a static permittivity of 11.4 to 11.6 by axis. Of three sites it is on the one that is lowest at a charge of −2, by 0.33 and 0.34 eV in PBEsol. Its other charges were started only there, and on another site its levels may differ. Of the four sites that O has, only three were calculated.", "Aligned by the mean electrostatic potential, HSE06's valence-band top lies 1.53 eV below r²SCAN's, and its conduction-band bottom 0.79 eV above r²SCAN's, whose gap is 1.23 eV with the supercell's settings. Unless it is said below, a deep level stays put while those edges move, so its depth changes by that edge's shift.", "At a charge of −1, with one unpaired electron and 62% of the atoms' spin on one Co, it has 3 Co at 1.79 to 1.84 Å and 2 Ca at 2.64 Å, where O had 3 Co at 1.96 to 2.00 Å and 2 Ca at 2.38 Å, and lies 0.3 Å off the site. At a charge of 0, it has 3 Co at 1.82 to 1.87 Å and 2 Ca at 2.65 Å, where O had 3 Co at 1.96 to 2.00 Å and 2 Ca at 2.38 Å.", "At a charge of −1 the defect can capture a hole from the valence-band top, which frees 2.63 eV. The atoms then move, by 1.2 amu^½ Å in mass-weighted distance, and give 0.43 eV to phonons, so the emission peaks at 2.20 eV. Of that relaxation, 0.08 eV is the correction for the cell's size, mostly for the ions' polarisation beyond it. The motion and its forces are only those within the cell. By the forces that set off that motion, the phonons' mean energy is 64 meV, and so the Huang–Rhys factor is 6.8. That makes the band 0.39 eV wide at half its height in the cold, and 0.42 eV at 300 K. The two states' parabolas cross 2.8 eV up, which is the classical barrier to capture without light. Any error in HSE06's gap passes into these energies. Stiff modes rule the phonons' mean energy, so the Huang–Rhys factor is a lower bound. In our tests in GaN, this method's emission peaks were 0.15 to 0.9 eV too low.", "No run was made at a positive charge, since the search stops where PBEsol shows no level of the defect's own for more holes, so such a state isn't ruled out.", "The remaining notes are on the crystal's structure and ground state.", "The crystal lies 34 meV per atom above another structure of this formula, one from the Materials Project in space group Pmmn."]}, "run_times": {"this_property": ["Our DFT code, r²SCAN single point (28 atoms, 40 k-points): 13 s on 4 vCPUs (AMD EPYC).", "Our DFT code, HSE06 single point with band energies (28 atoms, 81 k-points, bands at 4 k-points): 5.1 min on 16 vCPUs (AMD EPYC).", "Our DFT code, r²SCAN single point with band energies (28 atoms, 108 k-points, bands at 4 k-points): 30 s on 4 vCPUs (AMD EPYC).", "Our DFT code, r²SCAN DFPT Γ-point phonons, permittivity and Born charges with their ground state (28 atoms, 108 k-points, further k-points of its own for the field's response): 1.9 min on 16 vCPUs (AMD EPYC).", "pydefect, finite-size charge corrections, 9 runs: 2 to 4 s each on 4 vCPUs (AMD EPYC), summing to 26 s.", "Its runs, timed or not, include those on the perfect crystal, and any on an element, but not those behind its hull of competing phases."]}}